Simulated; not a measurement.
{"formula": "TiTaMo", "space_group": "Cm", "property": "electric field gradients and quadrupole couplings", "method": {"name": "r²SCAN", "program": "dft", "known_error": "In our tests on 74 crystals, 83 quadrupole couplings of various elements lay typically 10% from the measured ones, and within 25% four times in five, though small ones can be far off."}, "notes": ["The gradients are for atoms at rest. Vzz is the tensor's principal value of largest size. A coupling is the size of eQVzz/h, for the isotope's tabulated quadrupole moment Q (Stone, IAEA, INDC(NDS)-0833, 2021). A site's number counts its element's sites in the structure's order.", "Spin–orbit coupling is left out, which can move the gradients at and beside Ta. In our tests it moved some heavy elements' by next to nothing, and Bi's in Bi₂Se₃ by over half."], "caution": "Some of these results are doubtful; see the notes after them.", "structure": {"cell": {"a": 9.725, "b": 4.473, "c": 5.64, "beta": 125.13}, "sites": [["Ti", "2a", 0, 0, 0], ["Ti", "2a", 0.3438, 0, 0.1618], ["Ta", "2a", 0.0365, 0, 0.5297], ["Ta", "2a", 0.6929, 0, 0.3661], ["Mo", "2a", 0.3578, 0, 0.6813], ["Mo", "2a", 0.6772, 0, 0.8489]], "relaxed_in": "r²SCAN", "starting_structure": "a calculated one from the Alexandria database"}, "values": {"sites": {"Ti1": {"Vzz_1e21_V_per_m2": 0.49, "asymmetry": 0.11, "Vzz_axis": "at 68° to its shortest bond (to Mo)", "isotope": "49Ti", "quadrupole_coupling_size_MHz": 2.93, "highest_NQR_line_MHz": 0.626}, "Ti2": {"Vzz_1e21_V_per_m2": -0.29, "asymmetry": 0.79, "Vzz_axis": "at 58° to its shortest bond (to Mo)", "isotope": "49Ti", "quadrupole_coupling_size_MHz": 1.73, "highest_NQR_line_MHz": 0.345}, "Ta1": {"Vzz_1e21_V_per_m2": -4.78, "asymmetry": 0.44, "isotope": "181Ta", "quadrupole_coupling_size_MHz": 367, "highest_NQR_line_MHz": 77.0}, "Ta2": {"Vzz_1e21_V_per_m2": 3.37, "asymmetry": 0.84, "isotope": "181Ta", "quadrupole_coupling_size_MHz": 259, "highest_NQR_line_MHz": 51.2}, "Mo1": {"Vzz_1e21_V_per_m2": -2.01, "asymmetry": 0.83, "isotope": "95Mo", "quadrupole_coupling_size_MHz": 1.07, "highest_NQR_line_MHz": 0.291}, "Mo2": {"Vzz_1e21_V_per_m2": -1.94, "asymmetry": 0.34, "isotope": "95Mo", "quadrupole_coupling_size_MHz": 1.03, "highest_NQR_line_MHz": 0.304}}}, "ground_state": {"method": "r²SCAN", "program": "dft", "energy_above_hull_meV_per_atom": 34, "magnetic_order": "none"}, "notes_on_the_results": {"notes": ["At Ti2, a coarser mesh of k-points changes the gradient by 5%.", "At Ta1, Ta2, Mo1 and Mo2, a coarser mesh of k-points may change the gradient by up to a quarter, or by 0.04 × 10²¹ V/m² where it is small.", "Where the asymmetry is near 1, Vzz's sign and axis say little.", "The remaining notes are on the crystal's structure and ground state.", "Another structure of this formula, one from OQMD in space group C2/m, lies 27 meV per atom below the crystal."]}, "run_times": {"this_property": ["r²SCAN single point with electric field gradients, 2 runs (6 atoms): 40 s (1,944 k-points) and 63 s (3,888 k-points) on 16 vCPUs (Intel Xeon)."]}}